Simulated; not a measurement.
{"series": "recombinative desorption, as the top layers change (reaction: H* + H* → H₂(g); crystal: Si; face: (001)-2×1; cover of the other sites: H; site: neighbouring atoms of two dimers in one row)", "what_changes": "the top layers", "about": "These values are gathered from the members' own records, and the series may have further members that aren't given here. A pair of members is compared in the methods that have both. The methods disagree on it if two put it in opposite orders, each by more than any stated margin, and it's otherwise too close to tell if one is within that margin. Signs are counted likewise. A percentage is null where the mean size is within the margin. Agreement between methods doesn't show that they're right.", "quantities": [{"quantity": "the barrier from the lowest earlier minimum on the surface to the saddle, in eV", "methods_and_checks": [{"for": ["the crystal's own, at neighbouring atoms of two dimers in one row (Si–H and Si–H)", "with its top layer of Ge, at neighbouring atoms of two dimers in one row (Ge–H and Ge–H)"], "about": "Plane-wave PAW DFT on slabs in the DFT code, with no zero-point terms. A learned potential proposed the structures, r²SCAN+rVV10 converged them, and any other method is a single point on those. This sort of step missed our check against measurements. Against 6 measured barriers to the desorption of H₂ from Si, Ge and diamond, and of HCl and HBr from Ge, with zero-point terms added and the lowest of our mechanisms for each, r²SCAN+rVV10 was off by 0.33 eV on average (15% of their mean size), and too high in 4. On the same structures the error was 0.34 eV (15%) in HSE06-D3(BJ), 0.43 eV (19%) in rev-vdW-DF2, 0.49 eV (21%) in RPBE. Of 8 differences over 0.3 eV between those cases, r²SCAN+rVV10 had the right sign in 8, and was off by 0.63 eV (39%) on average. Most of the references rest on desorption peaks with an assumed prefactor, and are uncertain by about 15%. The largest misses, on diamond, are each for one mechanism. RPBE has no dispersion term, so can put a state that dispersion binds, as it does a large adsorbed molecule, far too high. The methods' agreement is therefore also counted without it."}, {"for": ["with its top three layers of Ge, at neighbouring atoms of two dimers in one row (Ge–H and Ge–H)", "with its top two layers of Ge, at neighbouring atoms of two dimers in one row (Ge–H and Ge–H)"], "about": "Plane-wave PAW DFT on slabs in the DFT code, with no zero-point terms. A learned potential proposed the structures, r²SCAN+rVV10 converged them, and any other method is a single point on those. This sort of step missed our check against measurements. Against 6 measured barriers to the desorption of H₂ from Si, Ge and diamond, and of HCl and HBr from Ge, with zero-point terms added and the lowest of our mechanisms for each, r²SCAN+rVV10 was off by 0.33 eV on average (15% of their mean size), and too high in 4. On the same structures the error was 0.34 eV (15%) in HSE06-D3(BJ), 0.43 eV (19%) in rev-vdW-DF2, 0.49 eV (21%) in RPBE. Of 8 differences over 0.3 eV between those cases, r²SCAN+rVV10 had the right sign in 8, and was off by 0.63 eV (39%) on average. Most of the references rest on desorption peaks with an assumed prefactor, and are uncertain by about 15%. The largest misses, on diamond, are each for one mechanism. RPBE has no dispersion term, so can put a state that dispersion binds, as it does a large adsorbed molecule, far too high. The methods' agreement is therefore also counted without it. A value “on a cluster” is a hybrid's on the slab, corrected to the named method on a cluster that is cut from it, and so isn't independent of that hybrid's."}], "members": [{"member": "the crystal's own, at neighbouring atoms of two dimers in one row (Si–H and Si–H)", "r²SCAN+rVV10": 2.33, "HSE06-D3(BJ)": 2.31, "rev-vdW-DF2": 2.08, "RPBE": 2.13, "ωB97M-V": 2.84}, {"member": "with its top layer of Ge, at neighbouring atoms of two dimers in one row (Ge–H and Ge–H)", "r²SCAN+rVV10": 1.7, "HSE06-D3(BJ)": 1.73, "rev-vdW-DF2": 1.36, "RPBE": 1.41}, {"member": "with its top three layers of Ge, at neighbouring atoms of two dimers in one row (Ge–H and Ge–H)", "note": "The path rises with no saddle."}, {"member": "with its top two layers of Ge, at neighbouring atoms of two dimers in one row (Ge–H and Ge–H)", "r²SCAN+rVV10": 1.69, "HSE06-D3(BJ)": 1.72, "rev-vdW-DF2": 1.31, "RPBE": 1.37}], "agreement": {"margin": 0.03, "all methods but RPBE": {"on_each_member's_sign": {"agree": 3, "disagree": 0}, "on_each_pair's_order": {"agree": 2, "disagree": 0, "too_close_to_tell": 1}}, "all methods": {"on_each_member's_sign": {"agree": 3, "disagree": 0}, "on_each_pair's_order": {"agree": 2, "disagree": 0, "too_close_to_tell": 1}}, "HSE06-D3(BJ) against r²SCAN+rVV10": {"on_each_member's_sign": {"agree": 3, "disagree": 0}, "on_each_pair's_order": {"agree": 2, "disagree": 0, "too_close_to_tell": 1}, "mean_difference": 0.0133, "mean_absolute_difference_as_percent_of_the_mean_size": 1.4, "mean_absolute_difference_in_changes_between_members_as_percent_of_their_mean_size": 7.8}, "rev-vdW-DF2 against r²SCAN+rVV10": {"on_each_member's_sign": {"agree": 3, "disagree": 0}, "on_each_pair's_order": {"agree": 2, "disagree": 0, "too_close_to_tell": 1}, "mean_difference": -0.323, "mean_absolute_difference_as_percent_of_the_mean_size": 17.0, "mean_absolute_difference_in_changes_between_members_as_percent_of_their_mean_size": 20.3}, "RPBE against r²SCAN+rVV10": {"on_each_member's_sign": {"agree": 3, "disagree": 0}, "on_each_pair's_order": {"agree": 2, "disagree": 0, "too_close_to_tell": 1}, "mean_difference": -0.27, "mean_absolute_difference_as_percent_of_the_mean_size": 14.2, "mean_absolute_difference_in_changes_between_members_as_percent_of_their_mean_size": 18.7}}}, {"quantity": "the largest rise on the whole way from the reactants to the products, any desorption included, in eV", "methods_and_checks": [{"for": ["the crystal's own, at neighbouring atoms of two dimers in one row (Si–H and Si–H)", "with its top layer of Ge, at neighbouring atoms of two dimers in one row (Ge–H and Ge–H)"], "about": "Plane-wave PAW DFT on slabs in the DFT code, with no zero-point terms. A learned potential proposed the structures, r²SCAN+rVV10 converged them, and any other method is a single point on those. This sort of step missed our check against measurements. Against 6 measured barriers to the desorption of H₂ from Si, Ge and diamond, and of HCl and HBr from Ge, with zero-point terms added and the lowest of our mechanisms for each, r²SCAN+rVV10 was off by 0.33 eV on average (15% of their mean size), and too high in 4. On the same structures the error was 0.34 eV (15%) in HSE06-D3(BJ), 0.43 eV (19%) in rev-vdW-DF2, 0.49 eV (21%) in RPBE. Of 8 differences over 0.3 eV between those cases, r²SCAN+rVV10 had the right sign in 8, and was off by 0.63 eV (39%) on average. Most of the references rest on desorption peaks with an assumed prefactor, and are uncertain by about 15%. The largest misses, on diamond, are each for one mechanism. RPBE has no dispersion term, so can put a state that dispersion binds, as it does a large adsorbed molecule, far too high. The methods' agreement is therefore also counted without it."}, {"for": ["with its top three layers of Ge, at neighbouring atoms of two dimers in one row (Ge–H and Ge–H)", "with its top two layers of Ge, at neighbouring atoms of two dimers in one row (Ge–H and Ge–H)"], "about": "Plane-wave PAW DFT on slabs in the DFT code, with no zero-point terms. A learned potential proposed the structures, r²SCAN+rVV10 converged them, and any other method is a single point on those. This sort of step missed our check against measurements. Against 6 measured barriers to the desorption of H₂ from Si, Ge and diamond, and of HCl and HBr from Ge, with zero-point terms added and the lowest of our mechanisms for each, r²SCAN+rVV10 was off by 0.33 eV on average (15% of their mean size), and too high in 4. On the same structures the error was 0.34 eV (15%) in HSE06-D3(BJ), 0.43 eV (19%) in rev-vdW-DF2, 0.49 eV (21%) in RPBE. Of 8 differences over 0.3 eV between those cases, r²SCAN+rVV10 had the right sign in 8, and was off by 0.63 eV (39%) on average. Most of the references rest on desorption peaks with an assumed prefactor, and are uncertain by about 15%. The largest misses, on diamond, are each for one mechanism. RPBE has no dispersion term, so can put a state that dispersion binds, as it does a large adsorbed molecule, far too high. The methods' agreement is therefore also counted without it. A value “on a cluster” is a hybrid's on the slab, corrected to the named method on a cluster that is cut from it, and so isn't independent of that hybrid's."}], "members": [{"member": "the crystal's own, at neighbouring atoms of two dimers in one row (Si–H and Si–H)", "r²SCAN+rVV10": 2.33, "HSE06-D3(BJ)": 2.33, "rev-vdW-DF2": 2.24, "RPBE": 2.13, "ωB97M-V": 2.84}, {"member": "with its top layer of Ge, at neighbouring atoms of two dimers in one row (Ge–H and Ge–H)", "r²SCAN+rVV10": 1.73, "HSE06-D3(BJ)": 1.78, "rev-vdW-DF2": 1.53, "RPBE": 1.41}, {"member": "with its top three layers of Ge, at neighbouring atoms of two dimers in one row (Ge–H and Ge–H)", "note": "No saddle was found.", "r²SCAN+rVV10": 1.69, "HSE06-D3(BJ)": 1.72, "rev-vdW-DF2": 1.37, "RPBE": 1.38}, {"member": "with its top two layers of Ge, at neighbouring atoms of two dimers in one row (Ge–H and Ge–H)", "r²SCAN+rVV10": 1.72, "HSE06-D3(BJ)": 1.74, "rev-vdW-DF2": 1.38, "RPBE": 1.37, "ωB97M-V on a cluster": 1.86}], "agreement": {"margin": 0.03, "all methods but RPBE and ωB97M-V on a cluster": {"on_each_member's_sign": {"agree": 4, "disagree": 0}, "on_each_pair's_order": {"agree": 4, "disagree": 0, "too_close_to_tell": 2}}, "all methods": {"on_each_member's_sign": {"agree": 4, "disagree": 0}, "on_each_pair's_order": {"agree": 3, "disagree": 0, "too_close_to_tell": 3}}, "HSE06-D3(BJ) against r²SCAN+rVV10": {"on_each_member's_sign": {"agree": 4, "disagree": 0}, "on_each_pair's_order": {"agree": 4, "disagree": 0, "too_close_to_tell": 2}, "mean_difference": 0.025, "mean_absolute_difference_as_percent_of_the_mean_size": 1.3, "mean_absolute_difference_in_changes_between_members_as_percent_of_their_mean_size": 8.3}, "rev-vdW-DF2 against r²SCAN+rVV10": {"on_each_member's_sign": {"agree": 4, "disagree": 0}, "on_each_pair's_order": {"agree": 4, "disagree": 0, "too_close_to_tell": 2}, "mean_difference": -0.237, "mean_absolute_difference_as_percent_of_the_mean_size": 12.7, "mean_absolute_difference_in_changes_between_members_as_percent_of_their_mean_size": 45.1}, "RPBE against r²SCAN+rVV10": {"on_each_member's_sign": {"agree": 4, "disagree": 0}, "on_each_pair's_order": {"agree": 3, "disagree": 0, "too_close_to_tell": 3}, "mean_difference": -0.295, "mean_absolute_difference_as_percent_of_the_mean_size": 15.8, "mean_absolute_difference_in_changes_between_members_as_percent_of_their_mean_size": 23.8}}}, {"quantity": "the reaction energy, in eV", "methods_and_checks": [{"for": ["the crystal's own, at neighbouring atoms of two dimers in one row (Si–H and Si–H)", "with its top layer of Ge, at neighbouring atoms of two dimers in one row (Ge–H and Ge–H)"], "about": "Plane-wave PAW DFT on slabs in the DFT code, with no zero-point terms. A learned potential proposed the structures, r²SCAN+rVV10 converged them, and any other method is a single point on those. This sort of step missed our check against measurements. Against 6 measured barriers to the desorption of H₂ from Si, Ge and diamond, and of HCl and HBr from Ge, with zero-point terms added and the lowest of our mechanisms for each, r²SCAN+rVV10 was off by 0.33 eV on average (15% of their mean size), and too high in 4. On the same structures the error was 0.34 eV (15%) in HSE06-D3(BJ), 0.43 eV (19%) in rev-vdW-DF2, 0.49 eV (21%) in RPBE. Of 8 differences over 0.3 eV between those cases, r²SCAN+rVV10 had the right sign in 8, and was off by 0.63 eV (39%) on average. Most of the references rest on desorption peaks with an assumed prefactor, and are uncertain by about 15%. The largest misses, on diamond, are each for one mechanism. RPBE has no dispersion term, so can put a state that dispersion binds, as it does a large adsorbed molecule, far too high. The methods' agreement is therefore also counted without it."}, {"for": ["with its top three layers of Ge, at neighbouring atoms of two dimers in one row (Ge–H and Ge–H)", "with its top two layers of Ge, at neighbouring atoms of two dimers in one row (Ge–H and Ge–H)"], "about": "Plane-wave PAW DFT on slabs in the DFT code, with no zero-point terms. A learned potential proposed the structures, r²SCAN+rVV10 converged them, and any other method is a single point on those. This sort of step missed our check against measurements. Against 6 measured barriers to the desorption of H₂ from Si, Ge and diamond, and of HCl and HBr from Ge, with zero-point terms added and the lowest of our mechanisms for each, r²SCAN+rVV10 was off by 0.33 eV on average (15% of their mean size), and too high in 4. On the same structures the error was 0.34 eV (15%) in HSE06-D3(BJ), 0.43 eV (19%) in rev-vdW-DF2, 0.49 eV (21%) in RPBE. Of 8 differences over 0.3 eV between those cases, r²SCAN+rVV10 had the right sign in 8, and was off by 0.63 eV (39%) on average. Most of the references rest on desorption peaks with an assumed prefactor, and are uncertain by about 15%. The largest misses, on diamond, are each for one mechanism. RPBE has no dispersion term, so can put a state that dispersion binds, as it does a large adsorbed molecule, far too high. The methods' agreement is therefore also counted without it. A value “on a cluster” is a hybrid's on the slab, corrected to the named method on a cluster that is cut from it, and so isn't independent of that hybrid's."}], "members": [{"member": "the crystal's own, at neighbouring atoms of two dimers in one row (Si–H and Si–H)", "r²SCAN+rVV10": 2.31, "HSE06-D3(BJ)": 2.33, "rev-vdW-DF2": 2.24, "RPBE": 2.09, "ωB97M-V": 2.71}, {"member": "with its top layer of Ge, at neighbouring atoms of two dimers in one row (Ge–H and Ge–H)", "r²SCAN+rVV10": 1.73, "HSE06-D3(BJ)": 1.78, "rev-vdW-DF2": 1.53, "RPBE": 1.39}, {"member": "with its top three layers of Ge, at neighbouring atoms of two dimers in one row (Ge–H and Ge–H)", "r²SCAN+rVV10": 1.68, "HSE06-D3(BJ)": 1.7, "rev-vdW-DF2": 1.2, "RPBE": 1.09, "ωB97M-V on a cluster": 1.81}, {"member": "with its top two layers of Ge, at neighbouring atoms of two dimers in one row (Ge–H and Ge–H)", "r²SCAN+rVV10": 1.72, "HSE06-D3(BJ)": 1.74, "rev-vdW-DF2": 1.26, "RPBE": 1.15, "ωB97M-V on a cluster": 1.86}], "agreement": {"margin": 0.03, "all methods but RPBE and ωB97M-V on a cluster": {"on_each_member's_sign": {"agree": 4, "disagree": 0}, "on_each_pair's_order": {"agree": 5, "disagree": 0, "too_close_to_tell": 1}}, "all methods": {"on_each_member's_sign": {"agree": 4, "disagree": 0}, "on_each_pair's_order": {"agree": 5, "disagree": 0, "too_close_to_tell": 1}}, "HSE06-D3(BJ) against r²SCAN+rVV10": {"on_each_member's_sign": {"agree": 4, "disagree": 0}, "on_each_pair's_order": {"agree": 5, "disagree": 0, "too_close_to_tell": 1}, "mean_difference": 0.0275, "mean_absolute_difference_as_percent_of_the_mean_size": 1.5, "mean_absolute_difference_in_changes_between_members_as_percent_of_their_mean_size": 4.7}, "rev-vdW-DF2 against r²SCAN+rVV10": {"on_each_member's_sign": {"agree": 4, "disagree": 0}, "on_each_pair's_order": {"agree": 5, "disagree": 0, "too_close_to_tell": 1}, "mean_difference": -0.302, "mean_absolute_difference_as_percent_of_the_mean_size": 16.3, "mean_absolute_difference_in_changes_between_members_as_percent_of_their_mean_size": 78.4}, "RPBE against r²SCAN+rVV10": {"on_each_member's_sign": {"agree": 4, "disagree": 0}, "on_each_pair's_order": {"agree": 5, "disagree": 0, "too_close_to_tell": 1}, "mean_difference": -0.43, "mean_absolute_difference_as_percent_of_the_mean_size": 23.1, "mean_absolute_difference_in_changes_between_members_as_percent_of_their_mean_size": 70.5}, "ωB97M-V on a cluster against r²SCAN+rVV10": {"on_each_member's_sign": {"agree": 2, "disagree": 0}, "on_each_pair's_order": {"agree": 1, "disagree": 0}, "mean_difference": 0.135, "mean_absolute_difference_as_percent_of_the_mean_size": 7.9, "mean_absolute_difference_in_changes_between_members_as_percent_of_their_mean_size": 25.0}}}]}